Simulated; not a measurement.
{"series": "Loss of CO from M(CO)2 as a neutral molecule, in the gas", "what_changes": "the central atom, M", "about": "These values are gathered from the members' own records, and the series may have further members that aren't given here. A pair of members is compared in the methods that have both. The methods disagree on it if two put it in opposite orders, each by more than any stated margin, and it's otherwise too close to tell if one is within that margin. Signs are counted likewise. A percentage is null where the mean size is within the margin. Agreement between methods doesn't show that they're right.", "quantities": [{"quantity": "the reaction's enthalpy at 298 K, in kJ/mol", "methods_and_checks": ["Single points, in Gaussian bases, on PBE0-D3(BJ) structures, with shared vibrational and spin–orbit terms. CCSD(T) is in a triple-zeta basis, with MP2's correction to quadruple zeta. A member may never have been made. The check that follows covers only the members that are marked as within it. On 25 measured binding enthalpies of neutral ligands (mostly CO on transition metals, and amines and ethers on group 13), ωB97M-V is off by a mean of 13 kJ/mol (12%), and misses the marks that were set beforehand."], "members": [{"member": "Ni(CO)2", "note": "It's within the check. CCSD(T) is unsure for Ni(CO), whose T1 diagnostic is 0.041.", "ωB97M-V": 165.7, "PBE0-D3(BJ)": 189.9, "r²SCAN-D4": 222.5, "ωB97M(2)": 204.6, "CCSD(T)": 176.2}, {"member": "Pd(CO)2", "ωB97M-V": 122.2, "PBE0-D3(BJ)": 145.9, "r²SCAN-D4": 163.2, "ωB97M(2)": 141.2, "CCSD(T)": 136.3}, {"member": "Pt(CO)2", "ωB97M-V": 190.7, "PBE0-D3(BJ)": 213.6, "r²SCAN-D4": 224.0, "ωB97M(2)": 203.1, "CCSD(T)": 191.0}], "agreement": {"margin": 4.0, "all methods": {"on_each_member's_sign": {"agree": 3, "disagree": 0}, "on_each_pair's_order": {"agree": 2, "disagree": 0, "too_close_to_tell": 1}}, "PBE0-D3(BJ) against ωB97M-V": {"on_each_member's_sign": {"agree": 3, "disagree": 0}, "on_each_pair's_order": {"agree": 3, "disagree": 0}, "mean_difference": 23.6, "mean_absolute_difference_as_percent_of_the_mean_size": 14.8, "mean_absolute_difference_in_changes_between_members_as_percent_of_their_mean_size": 1.9}, "r²SCAN-D4 against ωB97M-V": {"on_each_member's_sign": {"agree": 3, "disagree": 0}, "on_each_pair's_order": {"agree": 2, "disagree": 0, "too_close_to_tell": 1}, "mean_difference": 43.7, "mean_absolute_difference_as_percent_of_the_mean_size": 27.4, "mean_absolute_difference_in_changes_between_members_as_percent_of_their_mean_size": 34.3}, "ωB97M(2) against ωB97M-V": {"on_each_member's_sign": {"agree": 3, "disagree": 0}, "on_each_pair's_order": {"agree": 2, "disagree": 0, "too_close_to_tell": 1}, "mean_difference": 23.4, "mean_absolute_difference_as_percent_of_the_mean_size": 14.7, "mean_absolute_difference_in_changes_between_members_as_percent_of_their_mean_size": 38.7}, "CCSD(T) against ωB97M-V": {"on_each_member's_sign": {"agree": 3, "disagree": 0}, "on_each_pair's_order": {"agree": 3, "disagree": 0}, "mean_difference": 8.3, "mean_absolute_difference_as_percent_of_the_mean_size": 5.2, "mean_absolute_difference_in_changes_between_members_as_percent_of_their_mean_size": 20.1}}}, {"quantity": "the length of the bond that breaks, in Å", "methods_and_checks": ["Relaxed in PBE0-D3(BJ), in the DFT code. On 33 measured gas-phase bond lengths, PBE0-D3(BJ) is off by a mean of 0.009 Å (0.5%), and passes the marks that were set beforehand."], "members": [{"member": "Ni(CO)2", "PBE0-D3(BJ)": 1.748}, {"member": "Pd(CO)2", "PBE0-D3(BJ)": 1.925}, {"member": "Pt(CO)2", "PBE0-D3(BJ)": 1.888}]}]}